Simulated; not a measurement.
{"formula": "NaCl", "space_group": "Fm-3m", "property": "the electronic and static permittivities, Born charges and optical vibrations at Γ", "method": {"name": "the dielectric response, starting from the crystal as relaxed in HSE06+D3", "program": "our DFT code", "run_in": "HSE06+D3", "as_run": ["Our DFT code calculated the response to a field and the vibrations at Γ by perturbation theory in HSE06+D3, for the relaxed crystal."], "by_quantity": ["birefringence: HSE06+D3, of the electrons alone, at long wavelengths; in size", "refractive index: HSE06+D3, of the electrons alone, at long wavelengths"], "in_general": "Perturbation theory gives the electronic permittivity and, except in most magnets, the Born charges. Where it can't take the ground state's functional, another stands in. Harmonic vibrations give the ions' part. Against measurements, r²SCAN's electronic permittivity was typically 5% off (HSE06's 2%), at worst 31% high or 66% low, and the top frequency 3%. Across 120 crystals, r²SCAN's static permittivity was typically 4% off below 20, and 21% above. Our DFT code gives the electrons' response and force constants. A repeat uses VASP. Our own scripts take slopes where runs give only forces or Berry phases, impose symmetry and sum rules, find the modes, and apply Gonze and Lee's formulas."}, "notes": ["Our DFT code calculated the response to a field and the vibrations at Γ by perturbation theory in HSE06+D3, for the relaxed crystal."], "values": {"electronic_permittivity": 2.44, "static_permittivity": 5.2, "refractive_index": 1.562, "birefringence": 0, "lowest_optical_vibration_at_Γ_in_cm⁻¹": 188, "highest_vibration_at_Γ_without_the_longitudinal_shift_in_cm⁻¹": 188, "highest_vibration_at_Γ_with_the_longitudinal_shift_in_cm⁻¹": 275}, "structure": {"cell": {"a": 5.518}, "sites": [["Na", "4a", 0, 0, 0], ["Cl", "4b", 0.5, 0.5, 0.5]], "relaxed_in": "HSE06+D3", "starting_structure": "a measured one from the Crystallography Open Database"}, "notes_on_the_results": {"notes": ["Electronic permittivity ε∞, with the ions held: 2.44. Well below the gap and above the vibrations, the mean gives a refractive index of 1.562.", "Born charges in e, as means over directions: Na +1.08, Cl −1.08.", "Static permittivity, with the ions free and the cell held: 5.22. The ions' part comes from the vibration at 188 cm⁻¹, whose kinetic energy is 61% Na and 39% Cl.", "Optical vibrations at Γ, without the longitudinal shift, in cm⁻¹: 188* (×3). Those marked * are infrared-active. With the field that a long polar wave brings, the highest frequency in any direction is 275 cm⁻¹."]}, "run_times": {"this_calculation": ["Our DFT code, HSE06+D3 DFPT Γ-point phonons with their ground state (2 atoms, 6×6×6 k-mesh): 10 s on 16 vCPUs (Intel Xeon).", "Our DFT code, HSE06 single point (2 atoms, 4×4×4 k-mesh): 7 s on 16 vCPUs (Intel Xeon).", "Our DFT code, HSE06 DFPT permittivity and Born charges with their ground state (2 atoms, 4×4×4 k-mesh, 4×4×4 k-mesh for the field's response in a reduced basis, 3×3×3 k-mesh for the exact exchange in that response): 13 s on 16 vCPUs (Intel Xeon).", "Together these used 8.0 vCPU-minutes."]}}